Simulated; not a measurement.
{"formula": "P2Se5", "space_group": "P2_1/c", "property": "relaxed structure and ground state", "method": {"name": "r²SCAN-L", "program": "VASP 6.6.1", "in_general": "The crystal is relaxed with density functional theory in VASP, a plane-wave PAW code, using r²SCAN-L, a meta-GGA functional that takes the density's Laplacian in place of the orbitals' kinetic energy, with spin. DFT starts from a learned potential's guess (PET-MAD or PET-OMat) where that lies near the starting structure, and from the starting structure too where the guess goes far. A few collinear magnetic orders are tried wherever a moment survives, and the relaxation keeps the starting symmetry unless such an order lowers it. All this is at 0 K, for perfectly ordered crystals, without zero-point energy, spin–orbit coupling, a Hubbard U or long-range dispersion forces. VASP gives the energies, forces and stresses, and our own optimiser moves the atoms and the cell, with the stress corrected for the finite cutoff. With moments it converges badly in VASP at these settings. In our tests on 16 small magnets a tenth of its runs failed, and only four crystals had a result after four or more hours on 16 CPUs. Four elements that it doesn't take here converged in it to energies that seem too low by over 0.1 eV per atom, and a compound could do the same.", "caveats": ["In our tests this functional took one or more elements, which it isn't run on, to energies that seem too low by over 0.1 eV per atom. A compound could do the same."]}, "values": {"volume_Å3_per_atom": 28.76, "density_g_per_cm3": 3.77, "formation_energy_eV_per_atom": -0.029, "band_gap_eV": 1.32, "least_direct_gap_eV": 1.32, "magnetic_order": "none"}, "structure": {"cell": {"a": 7.061, "b": 21.019, "c": 5.937, "beta": 113.96}, "sites": [["P", "4e", 0.2209, 0.0485, 0.299], ["P", "4e", 0.2275, 0.166, 0.6951], ["Se", "4e", 0.0545, 0.6905, 0.1515], ["Se", "4e", 0.064, 0.605, 0.4302], ["Se", "4e", 0.2271, 0.0578, 0.6826], ["Se", "4e", 0.4945, 0.6896, 0.8867], ["Se", "4e", 0.4945, 0.6043, 0.1624]], "relaxed_in": "r²SCAN-L", "starting_structure": "a measured one from the Crystallography Open Database", "before_relaxation": {"space_group": "P2_1/c", "cell": {"a": 6.944, "b": 20.42, "c": 5.836, "beta": 114.15}, "sites": [["P", "4e", 0.2165, 0.0462, 0.2966], ["P", "4e", 0.2263, 0.1668, 0.6957], ["Se", "4e", 0.0584, 0.6918, 0.1571], ["Se", "4e", 0.0705, 0.6048, 0.4359], ["Se", "4e", 0.2267, 0.0569, 0.6822], ["Se", "4e", 0.495, 0.6908, 0.8925], ["Se", "4e", 0.4959, 0.6034, 0.1653]]}}, "measured": ["Measured at 295 K: a = 6.944 Å, b = 20.420 Å, c = 5.836 Å and β = 114.15° (Blachnik et al., Acta Crystallographica C, 1994; COD 2009739). The relaxed volume is 6.6% larger. In the measured cell, the relaxed fractional coordinates put every atom within 0.06 Å of its measured place."], "notes_on_the_results": {"notes": ["Relaxed P₂Se₅: space group P2_1/c, 28 atoms in the primitive cell, 28.76 Å³ per atom, 3.77 g/cm³", "Neighbours: P1 and P2 have 3 Se at 2.26 to 2.28 Å. Se1, Se2, Se4 and Se5 have 1 P at 2.26 to 2.27 Å and 1 Se at 2.42 to 2.43 Å (P–Se–Se 102 to 103°). Se3 has 2 P at 2.27 and 2.28 Å (97° apart).", "The strongest bonds, judged by their lengths, form separate P₂Se₅ groups, and the shortest contact between those is Se–Se at 3.57 Å.", "Formation energy: −0.029 eV per atom, from black P (space group Cmce; measured enthalpies usually start from red P or else from white P, which lies higher) and trigonal Se (space group P3_121).", "Magnetism: no moments survive from a start with parallel spins.", "Band gap (r²SCAN-L): 1.32 eV, direct, at a point near k = (0.04, 0, −0.46). Here k is in the reciprocal axes of the conventional cell."]}, "run_times": {"this_calculation": ["VASP, r²SCAN-L single point (28 atoms, 9 k-points, spin-polarised, light settings): 7.8 min on 16 vCPUs (AMD EPYC).", "The learned potential PET-OMat, finite-difference Hessian to precondition DFT's relaxation, 2 runs (28 atoms): 10 to 12 s each on 4 vCPUs (AMD EPYC).", "VASP, r²SCAN-L relaxation (28 atoms, 9 k-points, 6 steps): 20 min on 16 vCPUs (AMD EPYC).", "VASP, r²SCAN-L relaxation (28 atoms, 30 k-points, 3 steps): 15 min on 32 vCPUs (AMD EPYC).", "VASP, r²SCAN-L single point with band energies (28 atoms, 16 k-points, bands at 145 k-points): 34 min on 16 vCPUs (AMD EPYC).", "Together these used 25 vCPU-hours."]}}